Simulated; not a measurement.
{"formula": "Ag5SbO5", "space_group": "C2/m", "property": "effective masses", "method": {"name": "r²SCAN without spin–orbit coupling or phonons, as the bare bands' conductivity masses, averaged over each edge's carriers at 300 K", "program": "The DFT code and BoltzTraP2 26.3.1"}, "notes": ["A carrier's mass is the harmonic mean over directions.", "The distance to the next band is the least at one k-point, among the states within 0.1 eV of the edge.", "Spin–orbit coupling on its heavy atoms can change the masses markedly.", "Coordinates of k are in the reciprocal axes of the conventional cell.", "The remaining notes are on the crystal's structure and ground state.", "r²SCAN puts Cu's and Ag's filled d levels too high, so such a compound's gap is typically 0.8 to 1.5 eV too narrow, and can close."], "caution": "Some of these results are doubtful; see the notes after them.", "values": {"electron_mass_mₑ": 0.71, "electron_masses_by_direction_mₑ": {"at 19° from [101]": 0.57, "along b": 0.59, "at 13° from [10−1]": 1.3}, "electron_density_of_states_mass_mₑ": 0.92, "effective_density_of_conduction_states_at_300_K_per_cm3": 2.2e+19, "conduction_bottom_at": "Γ", "distance_to_the_next_conduction_band_eV": 2.54, "hole_mass_mₑ": 5.2, "hole_masses_by_direction_mₑ": {"along b": 3.8, "at 17° from c": 4.7, "at 17° from the normal to the bc plane": 10}, "hole_density_of_states_mass_mₑ": 12, "effective_density_of_valence_states_at_300_K_per_cm3": 1.1e+21, "valence_top_at": "zone-boundary point k = (0, 0, 0.5)", "distance_to_the_next_valence_band_eV": 0.0}, "structure": {"cell": {"a": 12.158, "b": 4.033, "c": 6.967, "beta": 112.46}, "sites": [["Ag", "2a", 0, 0, 0], ["Ag", "4i", 0.3118, 0, 0.6699], ["Ag", "4i", 0.3521, 0, 0.0968], ["Sb", "2c", 0, 0, 0.5], ["O", "2d", 0, 0.5, 0.5], ["O", "4i", 0.0972, 0, 0.3242], ["O", "4i", 0.1479, 0, 0.755]], "relaxed_in": "r²SCAN", "starting_structure": "a calculated one from the Alexandria database"}, "ground_state": {"method": "r²SCAN", "program": "dft", "energy_above_hull_meV_per_atom": 41, "magnetic_order": "none"}, "notes_on_the_results": {"notes": ["HSE06 puts the valence top at zone-boundary point k = (1, 0, 0), so the holes' masses may differ from these.", "The gap of these bands, 0.34 eV, is well under HSE06's with spin–orbit coupling, 0.91, so their edges may be other states than the real ones, or have other shapes."], "on_the_method": {"known_error": "We have no test on bands as narrow as its holes', whose masses depend strongly on the functional, and whose real carriers often hop as small polarons."}}, "run_times": {"this_property": ["r²SCAN single point with band energies, 5 runs (11 atoms, 160 k-points): from 9 s (bands at 106 k-points) to 17 s (bands at 320 k-points) on 16 vCPUs (AMD EPYC), summing to 63 s.", "BoltzTraP2, band interpolation and Boltzmann transport (11 atoms, 6 bands, 623 irreducible k-points): 8 s on 4 vCPUs (AMD EPYC).", "Together these used 17 vCPU-minutes."]}}